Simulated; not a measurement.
{"formula": "Ba2Au4GaSi3", "space_group": "P-4m2", "property": "optical response and colour of a metal", "method": {"name": "r²SCAN", "program": "dft", "known_error": "In our tests on 21 metals, its reflectance near 633 nm missed the measured one by 4 percentage points in the median, but by 19 to 28 in copper, TiN and AuAl₂, and in an earlier test by 38 in VN."}, "notes": ["The spectrum is that of independent particles, without local fields or spin–orbit coupling. The free electrons' damping isn't calculated, but taken as 0.1 eV. The transitions between bands are smeared by 0.1 eV, and their lifetimes, which would smooth peaks and dips, are left out.", "A reflectance is a flat surface's at normal incidence, and the colour is that of its mirror reflection in daylight. They and ε are means over polarisations. The film is free-standing and has that mean ε, and the sunlight is AM1.5G. The sphere is far smaller than the wavelength, and a value for a range is a mean over photon energy.", "r²SCAN puts the filled d bands of Au too high, so any transitions from them begin too low, in a true metal by some tenths of an eV.", "The lowest plasmon is taken as the first energy at which ε₁ rises through zero with an ε₂ under 2, or under 5 if that zero is sharp. The strongest peak of energy loss can lie far higher. Over 8 eV ε₁ often grazes zero, so the plasmon can be many eV wide, and another zero could have counted. Its energy hasn't been tested against measurement."], "values": {"unscreened_plasma_energy_of_free_electrons_eV": 4.96, "least_unscreened_plasma_energy_over_polarisations_eV": 4.13, "polarisation_of_plasmon_and_onset": "across c", "lowest_plasmon_eV": 12.16, "interband_onset_eV": null, "reflectance_percent": {"450 nm": 46, "550 nm": 53, "633 nm": 55, "650 nm": 56}, "permittivity_at_633_nm": {"ε1": -4.0, "ε2": 14}, "interband_ε2": {"0.5 eV": 47, "0.75 eV": 32, "1 eV": 22, "1.25 eV": 19, "1.5 eV": 16, "2 eV": 13, "3 eV": 9.0, "5 eV": 6.3}, "plasmonic_quality_−ε1/ε2_at_633_nm": 0.28, "colour_CIELAB": {"L*": 78, "a*": -3, "b*": 6, "C*": 6}, "sunlight_absorbed_by_an_opaque_piece_percent": 40, "daylight_through_a_10_nm_film_percent": 30, "width_of_hyperbolic_range_eV": 0.0, "absorption_of_a_small_sphere_in_water_um2_per_um3": {"400 to 700 nm": 22, "700 to 1350 nm": 6.8}, "mean_interband_ε2_from_800_to_2500_nm": 26}, "structure": {"cell": {"a": 4.54, "c": 10.483}, "sites": [["Ba", "2g", 0, 0.5, 0.2494], ["Au", "1a", 0, 0, 0], ["Au", "1b", 0.5, 0.5, 0], ["Au", "2g", 0, 0.5, 0.6268], ["Ga", "1c", 0.5, 0.5, 0.5], ["Si", "1d", 0, 0, 0.5], ["Si", "2g", 0, 0.5, 0.8756]], "relaxed_in": "r²SCAN", "starting_structure": "a calculated one from the Alexandria database"}, "ground_state": {"method": "r²SCAN", "program": "dft", "energy_above_hull_meV_per_atom": 41, "magnetic_order": "none"}, "notes_on_the_results": {"notes": ["The free electrons' plasma energy is 4.96 eV (5.3 across c and 4.1 along c). The plasmon is given for light polarised across c, where the crystal conducts best. That polarisation's ε₁ first rises through zero at 4.51 eV, but with an ε₂ of 5.1 that is too damped to count as a plasmon. The lowest zero that is sharp, or has little loss, is the plasmon at 12.16 eV.", "For light polarised across c, the ε₂ of the transitions between bands is already over 1 at 0.3 eV, the lowest energy that is looked at, so no onset is given. A clear window, in which it stays under 1 just above the plasmon, is looked for only where the plasmon lies under 5 eV.", "The absorption of a small sphere of it in water has no strong, clear peak between 0.5 and 5 eV, but rises to 60 μm² per μm³ by 5 eV. The sphere's plasmon needs ε₁ near −3.5 and a small ε₂.", "From 2.62 eV to 4.50 eV, ε₁ is negative for one polarisation and positive for another, and that is the widest of several such stretches. But to count as hyperbolic it has to be larger in size than ε₂ in both, and no such range is 0.05 eV wide. Within that stretch it comes nearest at 2.96 eV, where ε is −5.0 + 10i across c and 2.8 + 7.2i along c."]}, "run_times": {"this_property": ["r²SCAN single point with independent-particle optics (10 atoms, 294 k-points, 147-point k-mesh for the optics, 135 bands, k·p interpolation between the k-points): 82 s on 4 vCPUs (AMD EPYC)."]}}